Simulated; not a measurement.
{"material": "amorphous SiO₂/largely crystalline HfO₂ with an oxide layer of 50% Mo and 50% P", "family": "dipole layers between amorphous silica and largely crystalline hafnia", "design": {"dopant": "Mo", "codopant": "P", "share": 50}, "added_cations_1e14_per_cm2": {"Mo": 3.63, "P": 3.63}, "method": "Learned potentials made this structure. NEP89 quenched the two films, and PET-MAD relaxed them, and then, with every mass set to 25 u, melted the middle of the stack at 5000 K, held it at 3200 K for 4.5 ps, cooled it to 1400 K in 9 ps and then to 100 K, and relaxed it. r²SCAN at 500 eV (PAW, Γ point, dipole correction) then relaxed it for up to 12 steps, towards 0.12 eV/Å. Atoms tagged 0 stayed where the potentials put them, and those tagged 2 moved as one body. The undoped stacks' and crystalline oxides' values were calculated beforehand in the DFT code, with the same PAW files. A threshold shift is the vacuum step of a blank, which is the same stack with a layer of HfO₂, less this stack's. In trials with P alone, no chain of bonds joined the silica to the hafnia in 3 of 16 cells. The shift of such a cell is that of two separate faces with the oxide between them, and not of a bonded gate stack.", "check_against_measurements": "This method missed its check: for six elements, differences between mean shifts were 0.32 V off, where 0.25 was allowed and predicting no change gives 0.44. That supports a large change's direction, and not its size. The other quantities are unchecked. No measured shift was compared for Mo. No measured shift was compared for P.", "limits": "There is no silicon channel, gate metal or fixed charge, and the layer was put at the interface by hand. The potentials have no explicit long-range electrostatics. PET-MAD's energies favour large dipoles more than r²SCAN's do, so it probably exaggerates differences between layers. The slab's free faces can set its gap. The melt's height is fixed by an assumed volume for each oxide, which the added thickness mostly repeats.", "note": "This is one small glass. Its step scatters from glass to glass by 0.6 to 1.2 V, depending on the layer, so only the mean of many is a prediction. A state's shares are as the DFT code divides it among the atoms, and another division would give other shares.", "zero_of_the_shifts": "The blank only adds HfO₂ to HfO₂, which should shift nothing, yet its vacuum step lies 0.26 ± 0.05 V from that of the stack with no layer, for an unknown cause. So the zero of these shifts is unsure by about that much, and those from the blank were mostly more negative than the measured ones.", "threshold_shift_of_all_cells_V": {"mean": -0.335, "standard_error": 0.084, "cells": 124, "mean_from_the_stack_with_no_layer": -0.061}, "r2SCAN": {"vacuum_step_hafnia_less_silica_eV": -0.123, "slab_gap_eV": 2.02, "highest_filled_state_shares": {"O": 0.94, "Si": 0.0, "Hf": 0.06, "Mo": 0.0, "P": 0.0}, "lowest_empty_state_shares": {"O": 0.38, "Si": 0.01, "Hf": 0.01, "Mo": 0.59, "P": 0.01}, "threshold_shift_V": -1.215, "largest_force_left_eV_per_angstrom": 0.677, "dopants": {"Mo": {"effective_coordination_number": 3.84, "oxygen_bond_angstrom": 1.772, "share_of_its_oxygens_on_Si": 0.17, "share_of_its_oxygens_on_Hf": 0.44}, "P": {"effective_coordination_number": 3.9, "oxygen_bond_angstrom": 1.533, "share_of_its_oxygens_on_Si": 0.07, "share_of_its_oxygens_on_Hf": 0.6}}, "Si_O_Si_bridges": 45, "oxygens_on_one_Si": 6, "O_O_bonds": 0}, "structure_from_the_learned_potentials": {"cell_angstrom": [10.5, 10.5, 31.0], "elements": "O Si O O O O Si O O O Si O O O Si O O Si O Si O Si O O O Si O Si Si O Si Si O O O O Si O O O O O Si O O O O O Si Si Si Si O O O O O O O O Si O O Si Si Si O O Si O Si O Hf O O O Hf Hf Hf O O O Hf Hf O O O Hf Hf O O Hf O O O O Hf O O Hf Hf Hf O O O O O O Hf O Hf O O O O O Hf O Hf Hf O Hf O Hf O O O O O O Hf O Hf O O O O O Hf Hf O O O O O O O O O O Mo O Mo P O P O Mo O Mo O P O O P O O O O O O O O O", "tags": "101011110110010110111010100010111101110000100001001010100100000101101100222222211122122112121111122112221122211121212121212121212211221212111211111111111111111111111111111111", "positions_angstrom": [[8.136, 1.972, 13.79], [9.276, 6.598, 8.973], [9.03, 10.275, 10.229], [2.996, 5.014, 5.256], [8.191, 2.018, 11.306], [10.33, 8.889, 12.076], [1.487, 3.053, 14.202], [2.717, 6.552, 17.114], [1.563, 6.036, 6.987], [8.917, 6.104, 10.473], [10.328, 10.261, 11.207], [9.256, 2.443, 7.54], [2.486, 1.594, 8.98], [9.62, 6.453, 12.956], [8.118, 1.306, 7.429], [6.487, 0.013, 11.022], [3.43, 5.723, 12.02], [5.619, 5.34, 8.527], [3.362, 0.756, 11.319], [2.643, 0.274, 9.932], [10.492, 2.725, 13.871], [3.418, 9.474, 7.51], [2.685, 2.202, 13.472], [8.483, 7.932, 8.454], [6.09, 1.661, 15.374], [4.455, 5.193, 5.959], [5.246, 6.572, 5.596], [1.819, 4.564, 6.323], [7.652, 2.058, 15.315], [4.248, 5.209, 7.616], [3.038, 2.22, 11.914], [1.442, 3.991, 10.155], [1.781, 4.638, 13.823], [0.844, 5.243, 11.31], [0.328, 7.123, 8.919], [2.856, 4.631, 9.775], [10.494, 7.803, 13.222], [4.242, 3.261, 11.557], [0.644, 3.569, 8.827], [4.739, 2.2, 7.673], [10.146, 8.079, 6.545], [4.772, 8.794, 6.934], [9.624, 5.402, 11.742], [6.522, 4.073, 8.008], [7.016, 1.912, 6.395], [3.622, 9.763, 9.112], [6.17, 6.789, 8.055], [4.82, 3.617, 16.408], [5.922, 2.996, 6.917], [5.887, 7.631, 6.681], [7.77, 0.829, 10.355], [8.675, 8.676, 7.029], [5.326, 7.933, 11.196], [8.685, 10.321, 7.078], [1.661, 2.806, 11.213], [0.257, 4.085, 6.22], [2.465, 3.141, 6.844], [9.258, 3.935, 12.121], [2.119, 8.528, 7.363], [7.323, 1.287, 8.844], [10.026, 3.853, 7.674], [3.101, 0.407, 6.777], [5.366, 3.873, 5.657], [4.054, 4.727, 10.89], [0.922, 7.451, 7.426], [9.269, 2.306, 12.649], [10.276, 1.023, 12.191], [9.201, 5.213, 8.074], [1.961, 5.726, 12.67], [5.354, 5.246, 10.117], [3.167, 1.871, 7.525], [7.318, 8.254, 6.191], [9.675, 2.384, 24.215], [8.32, 9.388, 25.675], [3.07, 5.884, 25.685], [8.32, 5.884, 25.677], [9.688, 5.883, 24.208], [7.018, 4.132, 25.314], [9.688, 9.386, 24.206], [7.113, 5.924, 21.421], [4.841, 9.341, 13.653], [6.135, 8.317, 19.873], [1.773, 7.634, 25.315], [7.025, 7.635, 25.306], [1.924, 2.736, 15.755], [8.262, 0.648, 23.725], [5.87, 2.386, 25.743], [9.188, 1.044, 18.247], [9.958, 9.254, 20.343], [3.012, 4.127, 23.734], [2.933, 2.301, 17.908], [1.765, 0.636, 25.322], [8.043, 4.081, 20.228], [6.252, 9.296, 22.404], [4.628, 5.726, 22.109], [3.996, 8.472, 18.009], [5.832, 7.542, 21.613], [0.618, 2.384, 25.744], [5.541, 4.132, 23.93], [4.532, 1.377, 16.499], [2.932, 4.528, 21.596], [4.436, 5.885, 24.212], [0.292, 4.132, 23.932], [5.88, 5.89, 25.735], [1.047, 9.511, 21.81], [5.573, 0.632, 20.659], [3.024, 7.637, 23.731], [5.54, 0.638, 23.93], [4.423, 2.386, 24.221], [8.774, 7.526, 19.865], [4.65, 9.585, 19.609], [10.222, 2.195, 22.14], [5.881, 9.383, 25.736], [3.476, 0.055, 15.337], [5.55, 7.636, 23.918], [8.285, 0.042, 19.824], [7.018, 0.637, 25.314], [4.877, 0.778, 18.306], [4.435, 9.386, 24.214], [1.156, 1.121, 21.481], [3.061, 2.387, 25.703], [2.06, 7.793, 21.713], [8.262, 4.126, 23.726], [6.383, 3.939, 21.88], [0.628, 5.888, 25.739], [1.038, 7.704, 19.904], [3.069, 9.388, 25.686], [4.54, 2.953, 21.905], [0.292, 0.639, 23.931], [3.01, 0.648, 23.736], [4.101, 1.92, 20.033], [3.901, 8.293, 21.166], [1.767, 4.132, 25.321], [8.312, 2.386, 25.694], [0.394, 2.016, 17.626], [0.302, 7.635, 23.922], [2.278, 2.732, 20.834], [8.275, 7.637, 23.721], [7.382, 0.293, 21.696], [1.464, 6.018, 18.683], [9.065, 9.503, 22.049], [0.628, 9.382, 25.738], [7.489, 3.699, 15.745], [0.226, 0.562, 19.796], [8.563, 1.224, 16.34], [9.559, 9.538, 17.726], [2.915, 5.359, 19.787], [7.191, 2.258, 22.038], [7.055, 4.87, 18.05], [3.928, 8.001, 15.522], [6.078, 4.808, 16.182], [5.228, 6.453, 17.077], [8.907, 5.915, 20.531], [3.993, 7.346, 17.003], [7.472, 8.476, 12.766], [7.128, 3.704, 19.027], [1.354, 4.288, 17.604], [0.023, 8.568, 16.535], [1.182, 10.198, 10.293], [6.039, 9.112, 12.154], [1.529, 7.2, 13.123], [1.617, 2.844, 17.302], [7.658, 2.419, 18.455], [1.69, 5.913, 22.149], [4.529, 9.436, 15.169], [10.153, 8.398, 14.694], [5.632, 9.774, 16.108], [1.553, 9.225, 16.67], [10.186, 5.24, 19.477], [9.701, 6.02, 22.036], [0.058, 6.979, 17.234], [5.859, 5.557, 14.691], [3.053, 0.291, 20.31], [5.757, 3.51, 19.742]]}, "structure_after_r2SCAN": {"cell_angstrom": [10.5, 10.5, 31.0], "elements": "O Si O O O O Si O O O Si O O O Si O O Si O Si O Si O O O Si O Si Si O Si Si O O O O Si O O O O O Si O O O O O Si Si Si Si O O O O O O O O Si O O Si Si Si O O Si O Si O Hf O O O Hf Hf Hf O O O Hf Hf O O O Hf Hf O O Hf O O O O Hf O O Hf Hf Hf O O O O O O Hf O Hf O O O O O Hf O Hf Hf O Hf O Hf O O O O O O Hf O Hf O O O O O Hf Hf O O O O O O O O O O Mo O Mo P O P O Mo O Mo O P O O P O O O O O O O O O", "tags": "101011110110010110111010100010111101110000100001001010100100000101101100222222211122122112121111122112221122211121212121212121212211221212111211111111111111111111111111111111", "positions_angstrom": [[8.072, 1.969, 13.724], [9.276, 6.598, 8.973], [9.044, 10.275, 10.141], [2.996, 5.014, 5.256], [8.205, 1.983, 11.27], [10.261, 8.78, 11.904], [1.475, 3.047, 14.148], [2.662, 6.866, 16.952], [1.563, 6.036, 6.987], [8.909, 6.088, 10.46], [10.311, 10.217, 11.156], [9.256, 2.443, 7.54], [2.486, 1.594, 8.98], [9.58, 6.401, 12.957], [8.118, 1.306, 7.429], [6.49, -0.031, 10.929], [3.407, 5.75, 12.002], [5.619, 5.34, 8.527], [3.37, 0.765, 11.301], [2.644, 0.275, 9.93], [10.49, 2.675, 13.828], [3.418, 9.474, 7.51], [2.697, 2.189, 13.458], [8.483, 7.932, 8.454], [6.012, 1.692, 15.381], [4.455, 5.193, 5.959], [5.246, 6.572, 5.596], [1.819, 4.564, 6.323], [7.568, 2.111, 15.248], [4.248, 5.209, 7.616], [3.048, 2.225, 11.897], [1.436, 4.001, 10.159], [1.754, 4.624, 13.76], [0.828, 5.251, 11.282], [0.328, 7.123, 8.919], [2.849, 4.632, 9.765], [10.411, 7.796, 13.15], [4.234, 3.282, 11.551], [0.644, 3.569, 8.827], [4.739, 2.2, 7.673], [10.146, 8.079, 6.545], [4.772, 8.794, 6.934], [9.603, 5.372, 11.732], [6.522, 4.073, 8.008], [7.016, 1.912, 6.395], [3.622, 9.763, 9.112], [6.17, 6.789, 8.055], [4.773, 3.904, 16.012], [5.922, 2.996, 6.917], [5.887, 7.631, 6.681], [7.773, 0.797, 10.33], [8.675, 8.676, 7.029], [5.169, 7.918, 10.861], [8.685, 10.321, 7.078], [1.664, 2.812, 11.209], [0.257, 4.085, 6.22], [2.465, 3.141, 6.844], [9.274, 3.893, 12.07], [2.119, 8.528, 7.363], [7.323, 1.287, 8.844], [10.026, 3.853, 7.674], [3.101, 0.407, 6.777], [5.366, 3.873, 5.657], [4.04, 4.749, 10.884], [0.922, 7.451, 7.426], [9.245, 2.258, 12.631], [10.241, 0.944, 12.185], [9.201, 5.213, 8.074], [1.935, 5.754, 12.65], [5.355, 5.236, 10.112], [3.167, 1.871, 7.525], [7.318, 8.254, 6.191], [9.618, 2.666, 23.971], [8.263, 9.67, 25.431], [3.012, 6.165, 25.441], [8.262, 6.165, 25.433], [9.631, 6.164, 23.964], [6.961, 4.413, 25.07], [9.63, 9.667, 23.962], [7.09, 6.202, 21.158], [4.797, 9.341, 13.342], [6.129, 8.595, 19.66], [1.716, 7.915, 25.071], [6.968, 7.916, 25.062], [1.986, 2.748, 15.702], [8.204, 0.93, 23.481], [5.813, 2.668, 25.499], [9.164, 1.278, 18.127], [9.928, 9.48, 20.133], [2.954, 4.408, 23.49], [2.887, 2.741, 17.903], [1.708, 0.918, 25.078], [8.028, 4.331, 20.018], [6.116, 9.601, 22.153], [4.594, 5.986, 21.86], [4.112, 8.725, 17.709], [5.785, 7.803, 21.373], [0.56, 2.666, 25.5], [5.483, 4.413, 23.686], [4.294, 1.796, 16.265], [2.894, 4.778, 21.354], [4.378, 6.166, 23.968], [0.235, 4.413, 23.688], [5.823, 6.171, 25.491], [0.992, 9.757, 21.612], [5.585, 0.924, 20.288], [2.967, 7.918, 23.487], [5.482, 0.92, 23.686], [4.366, 2.667, 23.978], [8.761, 7.761, 19.588], [4.633, 9.848, 19.354], [10.118, 2.474, 21.902], [5.824, 9.664, 25.492], [3.91, 0.071, 15.301], [5.493, 7.917, 23.674], [8.239, 0.262, 19.611], [6.961, 0.918, 25.07], [4.706, 1.02, 17.958], [4.378, 9.667, 23.97], [1.07, 1.382, 21.349], [3.004, 2.669, 25.459], [2.032, 8.07, 21.493], [8.205, 4.407, 23.482], [6.351, 4.22, 21.661], [0.571, 6.169, 25.495], [1.036, 7.958, 19.671], [3.012, 9.669, 25.442], [4.507, 3.227, 21.657], [0.234, 0.92, 23.687], [2.953, 0.929, 23.492], [4.025, 2.183, 19.808], [3.861, 8.518, 20.878], [1.71, 4.413, 25.077], [8.255, 2.668, 25.45], [0.357, 2.339, 17.556], [0.245, 7.916, 23.678], [2.22, 2.947, 20.716], [8.218, 7.918, 23.477], [7.31, 0.551, 21.465], [1.418, 6.256, 18.495], [8.996, 9.753, 21.817], [0.57, 9.663, 25.494], [7.432, 3.759, 15.562], [0.187, 0.801, 19.634], [8.56, 1.319, 16.222], [9.636, 9.773, 17.618], [2.872, 5.485, 19.499], [7.119, 2.519, 21.779], [7.124, 5.094, 17.81], [4.032, 8.069, 15.302], [6.142, 5.016, 16.003], [5.142, 6.518, 16.978], [8.883, 6.169, 20.301], [4.012, 7.521, 16.805], [7.359, 8.196, 12.435], [7.119, 3.944, 18.822], [1.29, 4.606, 17.218], [-0.051, 8.784, 16.342], [1.189, 10.195, 10.276], [5.965, 8.978, 11.905], [1.459, 7.208, 13.105], [1.573, 3.147, 17.207], [7.631, 2.65, 18.261], [1.675, 6.185, 21.874], [4.869, 9.405, 14.942], [9.994, 8.525, 14.521], [6.225, 9.364, 15.509], [1.513, 9.386, 16.29], [10.192, 5.444, 19.289], [9.677, 6.348, 21.8], [0.027, 7.199, 17.027], [6.138, 5.922, 14.595], [3.049, 0.528, 20.087], [5.727, 3.799, 19.485]]}, "run_times": ["melt and quench of 2 cells with the learned potential PET-MAD, 64 runs (174 atoms): 2,265 to 5,448 s each on 4 vCPUs (AMD EPYC, Intel Xeon).", "r²SCAN relaxation, 127 runs (174 atoms): 117 to 1,138 s each on 16 vCPUs (AMD EPYC, Intel Xeon).", "HSE06 single point, 4 runs (174 atoms): 547 to 857 s each on 16 vCPUs (AMD EPYC)."]}